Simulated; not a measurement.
{"formula": "Y2PtSb", "space_group": "Amm2", "property": "plasma frequency and Fermi velocity", "method": {"name": "r²SCAN+rVV10", "program": "The DFT code and BoltzTraP2 26.3.1", "known_error": "In our tests on 28 metals, its plasma frequencies missed the measured ones by 13% in the median and were mostly too high, most of all in the magnets Fe and FeSn, at 1.7 and 2.6 times the measured."}, "notes": ["BoltzTraP2 interpolated the bands from 342 irreducible k-points. The sums over the Fermi surface are at 300 K, without spin–orbit coupling. The plasma frequency is Drude's, unscreened. All electrons are taken to have one mean free path λ, which isn't calculated. Correlations that make electrons heavier are left out."], "values": {"plasma_frequency_eV": 3.25, "rms_fermi_velocity_1e5_m_per_s": 5.14, "resistivity_times_mean_free_path_1e-16_ohm_m2": 25.3, "lowest_plasma_frequency_eV": 2.31, "highest_plasma_frequency_eV": 4.31, "resistivity_times_mean_free_path_along_best_axis_1e-16_ohm_m2": 15.6, "resistivity_times_mean_free_path_along_worst_axis_1e-16_ohm_m2": 39.7}, "structure": {"cell": {"a": 4.277, "b": 4.125, "c": 11.169}, "sites": [["Y", "2a", 0, 0, 0], ["Y", "2b", 0.5, 0, 0.2871], ["Pt", "2a", 0, 0, 0.7466], ["Sb", "2b", 0.5, 0, 0.5703]], "relaxed_in": "r²SCAN+rVV10", "starting_structure": "a calculated one from the Alexandria database"}, "ground_state": {"method": "r²SCAN+rVV10", "program": "dft", "energy_above_hull_meV_per_atom": 93, "magnetic_order": "none"}, "notes_on_the_results": {"notes": ["The plasma frequency is 4.31 eV along b, 2.78 along a and 2.31 along c, with a root mean square of 3.25. On their own k-mesh, these sums have 0.38 states per eV and atom at the Fermi level.", "The resistivity times λ is 15.6 × 10⁻¹⁶ Ω m² along b, 33.9 along a and 39.7 along c, with a harmonic mean of 25.3."]}, "run_times": {"this_property": ["r²SCAN+rVV10 single point with band energies (4 atoms, 480 k-points, bands at 150 k-points): 26 s on 4 vCPUs (Intel Xeon).", "r²SCAN+rVV10 single point with band energies, 2 runs (4 atoms, 480 k-points): 8 s (bands at 320 k-points) and 14 s (bands at 342 k-points) on 16 vCPUs (Intel Xeon).", "BoltzTraP2, band interpolation and Boltzmann transport, 2 runs (4 atoms, 3 bands): 5 s (150 irreducible k-points) and 6 s (342 irreducible k-points) on 4 vCPUs (AMD EPYC).", "Together these used 8.3 vCPU-minutes."]}}